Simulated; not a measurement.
{"formula": "Fe2Pt8Cu", "space_group": "C2/m", "property": "plasma frequency and Fermi velocity", "method": {"name": "r²SCAN", "program": "The DFT code and BoltzTraP2 26.3.1", "known_error": "In our tests on 28 metals, its plasma frequencies missed the measured ones by 13% in the median and were mostly too high, most of all in the magnets Fe and FeSn, at 1.7 and 2.6 times the measured."}, "notes": ["BoltzTraP2 interpolated the bands from 7676 irreducible k-points. The sums over the Fermi surface are at 300 K, without spin–orbit coupling. The plasma frequency is Drude's, unscreened. All electrons are taken to have one mean free path λ, which isn't calculated. Correlations that make electrons heavier are left out.", "These are the figures of the magnetic order that is given, and can change much with that order.", "The remaining notes are on the crystal's structure and ground state.", "r²SCAN puts the magnetic metals Cr, Fe and Co too low in energy beside many of their compounds, so one that has been made can seem unstable, most of all where that element is among its competing phases.", "r²SCAN can give a metal moments that are too large, or that the real one lacks, and can choose the wrong order."], "values": {"plasma_frequency_eV": 3.54, "rms_fermi_velocity_1e5_m_per_s": 3.2, "resistivity_times_mean_free_path_1e-16_ohm_m2": 15.3, "lowest_plasma_frequency_eV": 3.29, "highest_plasma_frequency_eV": 3.7, "resistivity_times_mean_free_path_along_best_axis_1e-16_ohm_m2": 13.8, "resistivity_times_mean_free_path_along_worst_axis_1e-16_ohm_m2": 18.2, "spin_polarisation_of_current_percent": 33}, "structure": {"cell": {"a": 13.849, "b": 3.902, "c": 6.175, "beta": 106.06}, "sites": [["Fe", "4i", 0.2736, 0, 0.3509], ["Pt", "4i", 0.0987, 0, 0.4594], ["Pt", "4i", 0.1803, 0, 0.9171], ["Pt", "4i", 0.358, 0, 0.8014], ["Pt", "4i", 0.4538, 0, 0.2714], ["Cu", "2a", 0, 0, 0]], "relaxed_in": "r²SCAN", "starting_structure": "a calculated one from the Alexandria database"}, "ground_state": {"method": "r²SCAN", "program": "dft", "energy_above_hull_meV_per_atom": 48, "magnetic_order": "ferromagnetic"}, "notes_on_the_results": {"notes": ["The plasma frequency is 3.70 eV at 7° from c, 3.61 along b and 3.29 at 7° from the normal to the bc plane, with a root mean square of 3.54.", "The resistivity times λ is 13.8 × 10⁻¹⁶ Ω m² along b, 14.5 at 6° from c and 18.2 at 6° from the normal to the bc plane, with a harmonic mean of 15.3.", "The mean plasma frequency is 2.88 eV for the majority spin and 2.06 eV for the minority spin, which add in squares. In these sums the two spins have 0.26 and 0.43 states per eV and atom, with root-mean-square velocities of 4.26 and 2.34 × 10⁵ m/s. With one relaxation time, the current's spin polarisation is 33%, in favour of the majority spin."]}, "run_times": {"this_property": ["r²SCAN single point with band energies, 39 runs (11 atoms, 588 k-points, spin-polarised): from 22 s (bands at 128 k-points) to 2.9 min (bands at 316 k-points) on 16 vCPUs, summing to 38 min.", "BoltzTraP2, band interpolation and Boltzmann transport, 4 runs (11 atoms): from 11 s (16 bands, 128 irreducible k-points) to 75 s (16 bands, 2,799 irreducible k-points) on 4 vCPUs (AMD EPYC), summing to 2.0 min.", "BoltzTraP2, band interpolation and Boltzmann transport (11 atoms, 17 bands, 7,676 irreducible k-points): 2.4 min on 32 vCPUs (AMD EPYC).", "Together these used 12 vCPU-hours."]}}